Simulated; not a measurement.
{"material": "amorphous Sn₆₃Hf₁₉Al₁₀In₈ oxide", "family": "amorphous oxide semiconductors", "design": {"base": "Sn", "second": "Al", "second_percent": 10, "third": "In", "third_percent": 8, "fourth": "Hf", "fourth_percent": 19}, "nominal_atomic_percent": {"Al": 3.44, "Hf": 6.53, "In": 2.75, "O": 65.64, "Sn": 21.65}, "method": "The learned potential PET-MAD-S 1.6 cooled 6 melts of about 99 atoms (starting temperature 3200 to 3500 K) at 70 to 230 K/ps, with its pressure corrected to DFT's, to 45% of their starting temperature, and then to 300 K in a few ps. r²SCAN+rVV10 then relaxed each glass's atoms and volume at 0 K. Springs kept the hot anions from pairing. So fast a quench leaves more disorder than a real glass has, and the composition may really crystallise or unmix. VASP then calculated the cells in r²SCAN+rVV10 at one k-point, without spin. A cell counts as relaxed if no force is over 0.15 eV/Å. A learned potential proposes how the ions follow a strain or a field, and directions in which it slides are pinned. That can leave one cell's modulus a fifth too high. The moduli are Voigt's averages, an upper bound. Neighbours are counted within 1.32 times the cation's usual distance to its three nearest anions, and their means are over the cations. The mean bond length averages each kind of bond's median. The formation energy is from the elements' crystals and molecules, whose runs had their own cutoff and k-meshes, with no correction. The electrons' responses are plain r²SCAN's. ε∞ is from our DFT code, by perturbation theory on a 3×3×3 mesh, with the cells as VASP had relaxed them. The ions' part of κ is VASP's, with Born charges from a finite field at one k-point. The spectrum is VASP's, of independent electrons on a 3×3×3 mesh, with the empty bands raised by HSE06's shift. Tauc's line is fitted where α is 30,000 to 200,000 per cm, and no gap is given where it ends well below the cells' lowest transitions. The index is at 633 nm, from our DFT code's ε∞, with that spectrum's dispersion.", "check_against_measurements": {"summary": "Against measurements on dense films and bulk glasses of oxides and oxynitrides, this method's mean error, and its root-mean-square error in a change, were: density 1% low and 5% (45 cases); Young's modulus 18% low and 21% (29 cases); index 1% high and 3% (34 cases); dielectric constant κ 3% low and 37% (76 cases); Tauc gap 13% low and 23% (31 cases, and 1 with no value). Over amorphous materials of all sorts, they were 1% high and 2% for 50 bond lengths, and 1% high and 13% for 53 coordination numbers. No formation energy or thermal conductivity was compared. Those cases had ε∞ from VASP's finite field at one k-point, so the index and κ with our DFT code's ε∞ haven't been compared with measurements.", "properties": {"density": {"bar": "met", "least_change_taken_as_resolved": "12%"}, "Young's modulus": {"bar": "missed, with an error in a change of 21% (23% among films), against a bar of 11% and 64% for predicting no change", "least_change_taken_as_resolved": "26%"}, "refractive index": {"bar": "missed, with an error in a change of 4.1% among films, against a bar of 3.5% and 19% for predicting no change", "least_change_taken_as_resolved": "7%"}, "dielectric constant κ": {"bar": "missed, with an error in a change of 37% (45% among films), against a bar of 15% and 90% for predicting no change", "least_change_taken_as_resolved": "57%"}, "mean bond length": {"bar": "missed, with an error in a change of 2.7% among films, against a bar of 2% and 22% for predicting no change", "least_change_taken_as_resolved": "4%"}, "mean coordination number": {"bar": "missed, with an error in a change of 13% (15% among films), against a bar of 10% and 69% for predicting no change", "least_change_taken_as_resolved": "17%"}}}, "density_g_per_cm3": {"mean": 6.95, "standard_error": 0.068, "cells": 6}, "youngs_modulus_gpa": {"mean": 137.339, "standard_error": 4.812, "cells": 6}, "refractive_index": {"mean": 2.076, "standard_error": 0.014, "cells": 4}, "static_dielectric_constant": {"mean": 15.418, "standard_error": 0.448, "cells": 4}, "tauc_gap_ev": {"mean": 3.014, "standard_error": 0.058, "cells": 4}, "mean_coordination": {"mean": 5.892, "standard_error": 0.034, "cells": 6}, "mean_bond_length_angstrom": {"mean": 2.066, "standard_error": 0.003, "cells": 6}, "formation_energy_ev_per_atom": {"mean": -2.259, "standard_error": 0.016, "cells": 6}, "reuss_lower_bound_on_youngs_modulus_gpa": 127.484, "neighbours": {"Al": {"O": {"number": 4.75, "median_distance_angstrom": 1.814}}, "Hf": {"O": {"number": 6.564, "median_distance_angstrom": 2.124}}, "In": {"O": {"number": 6.0, "median_distance_angstrom": 2.183}}, "O": {"Al": {"number": 0.244, "median_distance_angstrom": 1.814}, "Hf": {"number": 0.656, "median_distance_angstrom": 2.124}, "In": {"number": 0.246, "median_distance_angstrom": 2.183}, "Sn": {"number": 1.936, "median_distance_angstrom": 2.064}}, "Sn": {"O": {"number": 5.853, "median_distance_angstrom": 2.064}}}, "spectrum": {"note": "Near and below the gap it includes the defect states that so fast a quench leaves.", "photon_energy_ev": [2.0, 2.5, 3.0, 3.5, 4.0, 4.5, 5.0, 5.5, 6.0], "epsilon_2": [0.0, 0.0, 0.011, 0.117, 0.394, 0.709, 1.015, 1.39, 1.668]}, "notes_on_the_results": {"remarks": ["1 of the 6 melts showed Bragg peaks at first, and ended amorphous only when cooled again, faster.", "HSE06's highest filled and lowest empty levels at Γ, which may be a defect's, lie 2.75, 2.84, 2.73, 3.23 eV apart in the cells. It puts the six levels on each side of the gap 1.13 eV further apart, on average, than r²SCAN does.", "Tauc's line is fitted to the cells' mean r²SCAN spectrum of independent electrons, raised by that much, where α is 30,000 to 200,000 cm⁻¹. α first reaches 10,000 cm⁻¹ at 3.55 eV and 100,000 cm⁻¹ at 4.85 eV.", "The cells' own indices are 2.103, 2.083, 2.084, 2.035, and those cells' mean density is 6.933 g/cm³."]}, "run_times": ["r²SCAN response to a field in our DFT code, 4 runs (99 to 102 atoms): 32 to 37 s each on one H100."]}